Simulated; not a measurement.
{"formula": "Rb2LiAsO4", "space_group": "Cmc2_1", "property": "electric field gradients and quadrupole couplings", "method": {"name": "r²SCAN", "program": "dft", "known_error": "In our tests on 74 crystals, 83 quadrupole couplings of various elements lay typically 10% from the measured ones, and within 25% four times in five, though small ones can be far off."}, "notes": ["The gradients are for atoms at rest. Vzz is the tensor's principal value of largest size. A coupling is the size of eQVzz/h, for the isotope's tabulated quadrupole moment Q (Stone, IAEA, INDC(NDS)-0833, 2021). A site's number counts its element's sites in the structure's order.", "The remaining notes are on the crystal's structure and ground state.", "The gap in r²SCAN is typically 20 to 30% too narrow, by our tests."], "structure": {"cell": {"a": 5.803, "b": 11.713, "c": 7.876}, "sites": [["Rb", "4a", 0, 0.0583, 0], ["Rb", "4a", 0, 0.3962, 0.1483], ["Li", "4a", 0, 0.2039, 0.4192], ["As", "4a", 0, 0.3103, 0.7055], ["O", "4a", 0, 0.1666, 0.6732], ["O", "4a", 0, 0.3665, 0.5062], ["O", "8b", 0.2373, 0.355, 0.8107]], "relaxed_in": "r²SCAN", "starting_structure": "a measured one from the Crystallography Open Database"}, "values": {"sites": {"Rb1": {"Vzz_1e21_V_per_m2": 3.58, "asymmetry": 0.59, "isotope": "87Rb", "quadrupole_coupling_size_MHz": 11.5, "highest_NQR_line_MHz": 6.1}, "Rb2": {"Vzz_1e21_V_per_m2": 5.35, "asymmetry": 0.7, "isotope": "87Rb", "quadrupole_coupling_size_MHz": 17.3, "highest_NQR_line_MHz": 9.3}, "Li": {"Vzz_1e21_V_per_m2": 0.174, "asymmetry": 0.48, "isotope": "7Li", "quadrupole_coupling_size_MHz": 0.169, "highest_NQR_line_MHz": 0.087}, "As": {"Vzz_1e21_V_per_m2": 1.64, "asymmetry": 0.57, "Vzz_axis": "at 87° to its shortest bond (to O)", "isotope": "75As", "quadrupole_coupling_size_MHz": 12.3, "highest_NQR_line_MHz": 6.49}, "O1": {"Vzz_1e21_V_per_m2": 12.3, "asymmetry": 0.01, "isotope": "17O", "quadrupole_coupling_size_MHz": 7.63, "highest_NQR_line_MHz": 2.29}, "O2": {"Vzz_1e21_V_per_m2": 11.8, "asymmetry": 0.04, "isotope": "17O", "quadrupole_coupling_size_MHz": 7.29, "highest_NQR_line_MHz": 2.19}, "O3": {"Vzz_1e21_V_per_m2": 12.0, "asymmetry": 0.09, "isotope": "17O", "quadrupole_coupling_size_MHz": 7.43, "highest_NQR_line_MHz": 2.23}}}, "ground_state": {"method": "r²SCAN", "program": "dft", "energy_above_hull_meV_per_atom": 0, "magnetic_order": "none"}, "notes_on_the_results": {"notes": ["By Löwdin's projections, As's p orbital along the axis of Vzz holds 0.70 electrons, and the two across it 0.70 each on average. These counts move charge from anions to cations, so they compare only between sites with like neighbours, and to about 0.03 electron. In our tests an imbalance of under 0.2 electron followed the gradient poorly."]}, "run_times": {"this_property": ["r²SCAN single point with electric field gradients (16 atoms, 160 k-points): 14 s on 4 vCPUs (AMD EPYC).", "r²SCAN single point (16 atoms, 160 k-points): 29 s on 4 vCPUs (AMD EPYC).", "Together these used 2.9 vCPU-minutes."]}}